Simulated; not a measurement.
{"material": "AuAl₂ on 4H-SiC(000-1)", "family": "contacts to silicon carbide", "design": {"semiconductor": "4H-SiC", "face": "(000-1)", "contact": "AuAl2"}, "name": "AuAl₂ on 4H-SiC(000-1)", "semiconductor": "4H-SiC", "semiconductor_face": "(000-1)", "contact": "AuAl2", "contact_structure": "fluorite type", "contact_space_group": "Fm-3m", "spin": "none, so any magnetic order is left out", "terminating_element": null, "segregated_element": null, "method": "Periodic cells of alternating semiconductor and contact, each with two interfaces and its own orientation of the contact, which takes the strain. The learned potential PET-MAD chose each cell's endings and arrangement. Our DFT code then relaxed all but the semiconductor's middle in r²SCAN (PAW, 480 eV). A barrier joins r²SCAN's Fermi level to the bulk's HSE06 band edges through the electrostatic potential in that middle, with spin–orbit coupling in the valence edge. It is the named face's, and the interface energy is the mean of that face's and the opposite one's. The interface energy is against the bulk semiconductor and the strained contact, whose strain energy is the learned potential's, at the chemical potentials given, which are in the middle of any range that is left free, and against the pure element for any added atoms. That with no reservoir has each cell at the potentials that favour it least, of those that the two crystals allow. A relaxation has settled once its forces are under 0.12 eV/Å and the next step promises under 0.03 eV, or once they are under 0.35 eV/Å and two steps have gained under 0.03 eV.", "check_against_measurements": {"summary": "This method failed its comparison with measurements on such contacts. Against 8 published barriers of cleanly laid or reacted contacts on bare 6H-SiC, it was 0.39 eV off (root mean square), and 0.18 eV too high on average. Seven more, on oxygen-covered 3C-SiC, were 0.71 eV too low. Over all 15, the difference between two contacts was 0.51 eV off, which is worse than the 0.41 eV of predicting none, and had the right sign in only 12 of 23 pairs that differ by 0.2 eV or more. Most compounds, and interface energies, are unchecked. The calculated gaps are 0.11 to 0.14 eV under the measured ones in Hara's thesis (Kyoto University). So these values are this method's, and aren't known to be a real contact's.", "properties": {}}, "notes": ["with one cell, the barrier is that of the arrangement found, and another search could give a different one", "on this polar face the barrier is rough, as the potential's slope in the semiconductor's middle is followed in a straight line to the face", "every interface is clean and at 0 K; the search lets the outer 3 to 4 Å of each crystal mix, which for a reactive metal can take up most or all of the contact, as that may be only 11 Å thick", "the search is short and can miss the lowest arrangement, and the barriers have no image lowering or band bending", "the k-mesh is shifted to leave out the zone's centre, so states at a band's very edge aren't sampled; a negative barrier means that the Fermi level lies in the band, and its size is rough", "VASP supplied the band edges' small steps from the k-mesh to the true extrema, and the spin–orbit shift", "the search could add or remove outer atoms, so the element that meets the contact needn't be the one that usually ends this face"], "electron_barrier_eV": 2.22, "hole_barrier_eV": 0.92, "hse06_band_gap_eV": 3.14, "interface_energy_J_per_m2": 2.03, "interface_energy_with_no_reservoir_J_per_m2": 2.13, "values_are": "means over the cells", "cells_without_a_result": 0, "barrier_standard_error_eV": 0.27, "barrier_standard_error_is": "from the 0.27 eV by which such a contact's cells usually scatter", "chemical_potentials_against_the_elements_eV": {"Si": -0.36, "C": -0.36, "Au": -0.73, "Al": -0.36}, "cells": [{"contact_face": "(111)", "contact_strains_percent": [-4.3, -4.3], "area_angstrom2": 57.4, "formula": "C63Al30Au16Si63", "electron_barrier_eV": 2.22, "hole_barrier_eV": 0.92, "interface_energy_J_per_m2": 2.03, "rough_electron_barrier_at_the_opposite_face_eV": 1.44, "k_mesh": [4, 4, 1], "largest_force_eV_per_angstrom": 0.079, "relaxation_settled": true, "thickest_mixed_layer_angstrom": 0.0, "contact_atoms": 46, "contact_atoms_over_3.6_angstrom_from_the_semiconductors": 32, "structure_from_the_learned_potential": {"lattice_angstrom": [[6.152, 5.327, 0.0], [-7.689, 2.664, 0.0], [3.859, 2.21, 37.187]], "species": ["Al", "Al", "Al", "Al", "Al", "Al", "Al", "Al", "Au", "Au", "Au", "Au", "Si", "Si", "Si", "Si", "Si", "Si", "Si", "C", "C", "C", "C", "C", "C", "C", "Si", "Si", "Si", "Si", "Si", "Si", "Si", "C", "C", "C", "C", "C", "C", "C", "Si", "Si", "Si", "Si", "Si", "Si", "Si", "C", "C", "C", "C", "C", "C", "C", "Si", "Si", "Si", "Si", "Si", "Si", "Si", "C", "C", "C", "C", "C", "C", "C", "Si", "Si", "Si", "Si", "Si", "Si", "Si", "C", "C", "C", "C", "C", "C", "C", "Si", "Si", "Si", "Si", "Si", "Si", "Si", "C", "C", "C", "C", "C", "C", "C", "Si", "Si", "Si", "Si", "Si", "Si", "Si", "C", "C", "C", "C", "C", "C", "C", "Si", "Si", "Si", "Si", "Si", "Si", "Si", "C", "C", "C", "C", "C", "C", "C", "Si", "Si", "Si", "Si", "Si", "Si", "Si", "C", "C", "C", "C", "C", "C", "C", "Al", "Al", "Al", "Al", "Al", "Al", "Au", "Au", "Au", "Au", "Al", "Al", "Al", "Al", "Al", "Al", "Al", "Al", "Au", "Au", "Au", "Au", "Al", "Al", "Al", "Al", "Al", "Al", "Al", "Al", "Au", "Au", "Au", "Au"], "cartesian_positions_angstrom": [[-4.641, 2.655, -15.343], [-1.546, 5.319, -15.242], [-0.791, 1.332, -15.234], [2.296, 3.992, -15.24], [4.61, 4.433, -13.596], [-2.282, 3.107, -13.571], [0.735, 5.728, -13.58], [1.498, 1.818, -13.559], [-4.631, 2.658, -12.818], [-0.791, 1.307, -12.603], [2.323, 4.012, -12.607], [-1.566, 5.337, -12.607], [1.582, 2.72, -10.432], [-0.064, 5.342, -10.435], [-1.512, 2.605, -10.428], [-4.613, 2.667, -10.416], [-0.037, 0.076, -10.408], [3.034, 5.262, -10.409], [-2.99, 5.328, -10.408], [-3.044, 3.54, -9.809], [-6.154, 3.59, -9.809], [1.511, 6.199, -9.81], [0.002, 3.556, -9.802], [-1.598, 0.862, -9.722], [3.135, 3.516, -9.726], [-1.529, 6.287, -9.724], [0.001, 3.555, -7.893], [-3.065, 3.55, -7.893], [-6.153, 3.565, -7.894], [1.53, 6.211, -7.894], [3.096, 3.542, -7.847], [-1.557, 0.88, -7.844], [-1.536, 6.24, -7.846], [-0.006, 1.779, -7.265], [-1.534, 4.447, -7.265], [1.541, 4.436, -7.266], [-4.607, 4.43, -7.258], [-3.09, 1.779, -7.258], [0.008, 7.118, -7.258], [4.614, 4.442, -7.221], [0.0, 1.78, -5.358], [1.537, 4.441, -5.359], [-4.612, 4.437, -5.356], [4.614, 4.442, -5.337], [-3.081, 1.779, -5.356], [-1.537, 4.441, -5.358], [0.004, 7.109, -5.356], [-6.152, 3.555, -4.725], [3.073, 3.55, -4.723], [-3.075, 3.553, -4.725], [-1.534, 6.216, -4.723], [-1.539, 0.893, -4.723], [0.0, 3.554, -4.727], [1.537, 6.216, -4.725], [-6.152, 3.552, -2.832], [3.076, 3.552, -2.832], [-3.076, 3.552, -2.832], [-1.538, 6.215, -2.832], [-1.538, 0.888, -2.832], [0.0, 3.552, -2.832], [1.538, 6.215, -2.832], [-4.614, 2.664, -2.209], [-3.076, 5.327, -2.209], [-1.538, 2.664, -2.209], [0.0, 5.327, -2.209], [0.0, 0.0, -2.209], [1.538, 2.664, -2.209], [3.076, 5.327, -2.209], [-4.614, 2.664, -0.315], [-3.076, 5.327, -0.315], [-1.538, 2.664, -0.315], [0.0, 5.327, -0.315], [0.0, 0.0, -0.315], [1.538, 2.664, -0.315], [3.076, 5.327, -0.315], [-6.152, 3.552, 0.315], [3.076, 3.552, 0.315], [-3.076, 3.552, 0.315], [-1.538, 6.215, 0.315], [-1.538, 0.888, 0.315], [0.0, 3.552, 0.315], [1.538, 6.215, 0.315], [-6.152, 3.552, 2.203], [3.076, 3.552, 2.203], [-3.076, 3.552, 2.203], [-1.538, 6.215, 2.203], [-1.538, 0.888, 2.203], [0.0, 3.552, 2.203], [1.538, 6.215, 2.203], [0.0, 1.776, 2.826], [1.538, 4.44, 2.826], [-4.614, 4.44, 2.826], [4.614, 4.44, 2.826], [-3.076, 1.776, 2.826], [-1.538, 4.44, 2.826], [0.0, 7.103, 2.826], [0.002, 1.775, 4.728], [1.538, 4.44, 4.724], [-4.616, 4.438, 4.724], [4.615, 4.438, 4.724], [-3.076, 1.774, 4.728], [-1.539, 4.44, 4.728], [-0.0, 7.102, 4.726], [-6.15, 3.548, 5.358], [3.075, 3.55, 5.344], [-3.08, 3.551, 5.352], [-1.537, 6.217, 5.357], [-1.536, 0.884, 5.352], [0.001, 3.554, 5.352], [1.534, 6.214, 5.357], [3.076, 3.549, 7.235], [0.002, 3.55, 7.249], [-3.08, 3.551, 7.249], [-1.538, 0.881, 7.249], [-6.144, 3.543, 7.259], [1.528, 6.209, 7.258], [-1.537, 6.222, 7.258], [-1.539, 2.661, 7.837], [-3.076, 5.334, 7.853], [3.067, 5.32, 7.853], [1.545, 2.656, 7.853], [-4.607, 2.65, 7.89], [0.005, 0.008, 7.889], [-0.013, 5.323, 7.89], [-1.538, 2.66, 9.724], [3.052, 5.31, 9.758], [-3.076, 5.352, 9.76], [1.562, 2.646, 9.758], [-4.595, 2.638, 9.817], [0.01, 0.024, 9.817], [-0.029, 5.319, 9.817], [3.075, 3.548, 10.342], [-3.042, 3.577, 10.337], [0.009, 3.504, 10.337], [-1.581, 0.899, 10.337], [-6.104, 3.552, 10.423], [1.518, 6.168, 10.422], [-1.566, 6.251, 10.424], [-2.698, 3.859, 12.253], [-1.995, 1.058, 12.252], [0.086, 3.064, 12.252], [1.396, 5.635, 12.379], [-5.582, 3.715, 12.381], [-1.973, 6.616, 12.382], [3.073, 3.547, 12.724], [-0.768, 4.874, 13.76], [-3.846, 2.216, 13.756], [-0.002, 0.878, 13.758], [1.056, 3.129, 14.711], [-3.253, 4.668, 14.71], [3.717, 5.482, 14.695], [-0.003, 7.094, 14.719], [-3.838, 2.223, 16.322], [-0.018, 0.878, 16.324], [-0.763, 4.858, 16.328], [3.07, 3.529, 16.525], [-0.001, 7.094, 17.339], [3.831, 5.763, 17.314], [-3.06, 4.426, 17.342], [0.76, 3.08, 17.343], [-1.544, 2.641, 18.31], [-5.381, 3.964, 18.348], [1.513, 5.323, 18.335], [-2.296, 6.66, 18.336], [-0.006, 7.092, 19.984], [3.833, 5.753, 19.939], [-3.068, 4.428, 19.978], [0.773, 3.09, 19.979], [-2.329, 6.666, 20.966], [1.551, 5.316, 20.962], [-5.373, 3.981, 20.973], [-1.54, 2.621, 20.941]]}, "structure_relaxed_in_r2scan": {"lattice_angstrom": [[6.152, 5.327, 0.0], [-7.689, 2.664, 0.0], [3.897, 2.251, 37.174]], "species": ["Al", "Al", "Al", "Al", "Al", "Al", "Al", "Al", "Au", "Au", "Au", "Au", "Si", "Si", "Si", "Si", "Si", "Si", "Si", "C", "C", "C", "C", "C", "C", "C", "Si", "Si", "Si", "Si", "Si", "Si", "Si", "C", "C", "C", "C", "C", "C", "C", "Si", "Si", "Si", "Si", "Si", "Si", "Si", "C", "C", "C", "C", "C", "C", "C", "Si", "Si", "Si", "Si", "Si", "Si", "Si", "C", "C", "C", "C", "C", "C", "C", "Si", "Si", "Si", "Si", "Si", "Si", "Si", "C", "C", "C", "C", "C", "C", "C", "Si", "Si", "Si", "Si", "Si", "Si", "Si", "C", "C", "C", "C", "C", "C", "C", "Si", "Si", "Si", "Si", "Si", "Si", "Si", "C", "C", "C", "C", "C", "C", "C", "Si", "Si", "Si", "Si", "Si", "Si", "Si", "C", "C", "C", "C", "C", "C", "C", "Si", "Si", "Si", "Si", "Si", "Si", "Si", "C", "C", "C", "C", "C", "C", "C", "Al", "Al", "Al", "Al", "Al", "Al", "Au", "Au", "Au", "Au", "Al", "Al", "Al", "Al", "Al", "Al", "Al", "Al", "Au", "Au", "Au", "Au", "Al", "Al", "Al", "Al", "Al", "Al", "Al", "Al", "Au", "Au", "Au", "Au"], "cartesian_positions_angstrom": [[-4.71, 2.592, -15.334], [-1.583, 5.283, -15.254], [-0.85, 1.308, -15.207], [2.252, 3.974, -15.246], [4.606, 4.415, -13.6], [-2.315, 3.087, -13.559], [0.681, 5.699, -13.68], [1.49, 1.822, -13.557], [-4.677, 2.602, -12.813], [-0.798, 1.29, -12.584], [2.293, 4.044, -12.616], [-1.574, 5.307, -12.616], [1.593, 2.729, -10.425], [-0.065, 5.344, -10.427], [-1.499, 2.612, -10.421], [-4.601, 2.677, -10.415], [-0.027, 0.084, -10.39], [3.033, 5.266, -10.395], [-2.974, 5.329, -10.397], [-3.031, 3.542, -9.802], [-6.144, 3.599, -9.804], [1.511, 6.204, -9.804], [0.013, 3.56, -9.802], [-1.6, 0.864, -9.723], [3.154, 3.515, -9.728], [-1.521, 6.3, -9.719], [0.008, 3.557, -7.89], [-3.057, 3.552, -7.891], [-6.146, 3.57, -7.89], [1.533, 6.212, -7.89], [3.11, 3.54, -7.848], [-1.561, 0.879, -7.844], [-1.528, 6.251, -7.844], [-0.006, 1.779, -7.265], [-1.527, 4.454, -7.264], [1.552, 4.435, -7.265], [-4.6, 4.431, -7.252], [-3.086, 1.782, -7.252], [0.014, 7.122, -7.252], [4.62, 4.445, -7.214], [0.001, 1.78, -5.358], [1.541, 4.44, -5.358], [-4.609, 4.437, -5.353], [4.616, 4.443, -5.333], [-3.079, 1.78, -5.352], [-1.532, 4.444, -5.358], [0.007, 7.111, -5.352], [-6.151, 3.556, -4.726], [3.076, 3.551, -4.724], [-3.071, 3.554, -4.727], [-1.532, 6.218, -4.724], [-1.537, 0.894, -4.724], [0.003, 3.554, -4.73], [1.539, 6.215, -4.726], [-6.152, 3.552, -2.832], [3.076, 3.552, -2.832], [-3.076, 3.552, -2.832], [-1.538, 6.215, -2.832], [-1.538, 0.888, -2.832], [0.0, 3.552, -2.832], [1.538, 6.215, -2.832], [-4.614, 2.664, -2.209], [-3.076, 5.327, -2.209], [-1.538, 2.664, -2.209], [0.0, 5.327, -2.209], [0.0, 0.0, -2.209], [1.538, 2.664, -2.209], [3.076, 5.327, -2.209], [-4.614, 2.664, -0.315], [-3.076, 5.327, -0.315], [-1.538, 2.664, -0.315], [0.0, 5.327, -0.315], [0.0, 0.0, -0.315], [1.538, 2.664, -0.315], [3.076, 5.327, -0.315], [-6.152, 3.552, 0.315], [3.076, 3.552, 0.315], [-3.076, 3.552, 0.315], [-1.538, 6.215, 0.315], [-1.538, 0.888, 0.315], [0.0, 3.552, 0.315], [1.538, 6.215, 0.315], [-6.152, 3.552, 2.203], [3.076, 3.552, 2.203], [-3.076, 3.552, 2.203], [-1.538, 6.215, 2.203], [-1.538, 0.888, 2.203], [0.0, 3.552, 2.203], [1.538, 6.215, 2.203], [0.0, 1.776, 2.826], [1.538, 4.44, 2.826], [-4.614, 4.44, 2.826], [4.614, 4.44, 2.826], [-3.076, 1.776, 2.826], [-1.538, 4.44, 2.826], [0.0, 7.103, 2.826], [0.001, 1.773, 4.726], [1.538, 4.439, 4.721], [-4.614, 4.438, 4.721], [4.615, 4.438, 4.721], [-3.077, 1.774, 4.726], [-1.537, 4.44, 4.726], [0.0, 7.102, 4.724], [-6.149, 3.547, 5.354], [3.076, 3.55, 5.341], [-3.078, 3.552, 5.351], [-1.537, 6.217, 5.355], [-1.538, 0.883, 5.351], [0.003, 3.551, 5.351], [1.535, 6.213, 5.354], [3.077, 3.548, 7.227], [0.004, 3.55, 7.242], [-3.078, 3.55, 7.243], [-1.537, 0.882, 7.242], [-6.142, 3.543, 7.249], [1.53, 6.208, 7.249], [-1.536, 6.222, 7.25], [-1.537, 2.66, 7.836], [-3.078, 5.336, 7.852], [3.067, 5.314, 7.852], [1.552, 2.656, 7.852], [-4.605, 2.649, 7.881], [0.006, 0.009, 7.882], [-0.013, 5.322, 7.881], [-1.535, 2.661, 9.718], [3.05, 5.316, 9.75], [-3.066, 5.354, 9.75], [1.561, 2.641, 9.75], [-4.596, 2.642, 9.796], [0.011, 0.019, 9.796], [-0.022, 5.321, 9.796], [3.078, 3.549, 10.364], [-3.042, 3.58, 10.335], [0.014, 3.506, 10.334], [-1.579, 0.895, 10.335], [-6.107, 3.549, 10.413], [1.52, 6.176, 10.412], [-1.557, 6.248, 10.414], [-2.736, 3.861, 12.244], [-1.982, 1.034, 12.242], [0.108, 3.099, 12.248], [1.394, 5.669, 12.354], [-5.621, 3.702, 12.358], [-1.901, 6.611, 12.362], [3.082, 3.545, 12.708], [-0.754, 4.874, 13.8], [-3.832, 2.218, 13.8], [-0.011, 0.891, 13.792], [1.002, 3.123, 14.721], [-3.186, 4.625, 14.738], [3.752, 5.525, 14.719], [-0.01, 7.106, 14.756], [-3.865, 2.212, 16.362], [-0.041, 0.891, 16.354], [-0.772, 4.863, 16.364], [3.074, 3.529, 16.463], [-0.017, 7.114, 17.379], [3.819, 5.737, 17.352], [-3.077, 4.442, 17.353], [0.8, 3.096, 17.351], [-1.526, 2.643, 18.226], [-5.37, 3.97, 18.356], [1.502, 5.345, 18.341], [-2.285, 6.655, 18.342], [-0.032, 7.103, 20.017], [3.79, 5.736, 19.971], [-3.092, 4.437, 19.975], [0.771, 3.098, 19.963], [-2.347, 6.666, 20.974], [1.506, 5.317, 20.97], [-5.384, 4.0, 20.974], [-1.556, 2.623, 20.835]]}}], "notes_on_the_results": {"notes": ["the search could add or remove atoms at the chemical potentials given, as if from a reservoir, and the interface energy includes what that gained; had the two crystals been their only source, with pure elements left over, the same cells would give 2.13 J/m², or less if those elements reacted in turn"]}, "run_times": ["structure search with the learned potential PET-MAD (172 atoms): 671 s on 16 vCPUs (AMD EPYC).", "r²SCAN relaxation in our DFT code (172 atoms): 143 s on 16 vCPUs (Intel Xeon).", "r²SCAN single point in our DFT code (172 atoms): 505 s on 16 vCPUs (AMD EPYC)."]}